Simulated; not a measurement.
{"formula": "C4H7ON", "space_group": "P-1", "property": "phonon spectrum", "method": {"name": "harmonic phonons by finite displacements in r²SCAN+rVV10", "program": "The DFT code for the forces and phonopy 4.13 for the interpolation, with our own scripts for the force constants and sums", "known_error": "In our tests of r²SCAN on insulators without moments, the highest optical frequency at Γ, without any longitudinal shift, was typically 1.3% from the measured one (91 crystals) and the entropy at 298 K 1.2% (62), with nine in ten within about 6 and 4%, but one soft polar mode was 30% too low."}, "notes": ["The force constants are from frozen waves at 8 distinct wavevectors, on a superlattice that is at least 9 Å across.", "The LO–TO splitting is from Born charges and ε∞ found by perturbation theory with r²SCAN.", "The optical frequencies at Γ are without the shift of the longitudinal modes.", "The sums over the modes are given whether or not the crystal survives to each temperature, and leave out anharmonicity and thermal expansion.", "The low modes, which move whole molecules or free atoms against one another, weren't tested against measurement.", "An instability between the calculated wavevectors could be missed, as could a weak one to a uniform strain.", "The Debye temperature is that of a Debye spectrum with the same mean frequency, and can lie far from the usual one, which rests on the sound waves.", "The dispersion's lines are in the reciprocal axes of the conventional cell, and run from Γ up to the wave that doubles the primitive cell. A point with * is interpolated, which is least sure for the lowest branches, and can make a real mode imaginary. At ζ = 0 the longitudinal modes have their shift for that direction. On a superlattice under 10 Å across, a low mode with * can be off by half or more, as one was in our test of HfVGe. Here the interpolation may well make the lowest modes too soft.", "Wavevectors q are in the reciprocal axes of the conventional cell.", "The remaining notes are on the crystal's structure and ground state.", "In a crystal of molecules, the gap in r²SCAN+rVV10 was typically 35 to 45% narrower than by G₀W₀ in our tests."], "caution": "Some of these results are doubtful; see the notes after them.", "values": {"has_imaginary_modes": null, "highest_frequency_cm-1": 3315, "optical_frequencies_at_gamma_cm-1": [74, 96, 109, 124, 132, 137, 151, 155, 168, 217, 219, 233, 249, 484, 499, 547, 556, 641, 644, 698, 707, 811, 818, 832, 853, 901, 908, 913, 921, 936, 940, 1012, 1014, 1078, 1081, 1092, 1100, 1182, 1190, 1213, 1214, 1246, 1255, 1290, 1290, 1300, 1309, 1338, 1339, 1406, 1417, 1447, 1449, 1476, 1477, 1495, 1499, 1514, 1515, 1673, 1690, 3031, 3034, 3040, 3041, 3054, 3056, 3078, 3079, 3090, 3094, 3110, 3113, 3251, 3281], "highest_longitudinal_frequency_at_gamma_cm-1": 3315, "frequencies_at_zone_boundary_cm-1": {"q = (0, 1/2, 0)": [25, 57, 60, 88, 91, 114, 121, 134, 143, 149, 157, 167, 216, 220, 239, 245, 482, 500, 547, 556, 644, 645, 698, 704, 812, 817, 838, 848, 902, 908, 909, 918, 937, 940, 1011, 1015, 1074, 1084, 1095, 1096, 1183, 1193, 1209, 1217, 1247, 1254, 1290, 1290, 1305, 1308, 1334, 1343, 1410, 1415, 1447, 1449, 1473, 1479, 1491, 1499, 1516, 1521, 1676, 1733, 3033, 3034, 3040, 3041, 3053, 3058, 3078, 3080, 3090, 3094, 3110, 3113, 3251, 3277], "q = (1/2, 1/2, 0)": [53, 77, 78, 79, 91, 112, 120, 124, 138, 140, 147, 162, 207, 222, 243, 247, 483, 502, 561, 562, 637, 646, 703, 705, 817, 819, 830, 852, 903, 907, 912, 914, 937, 938, 1010, 1021, 1075, 1077, 1095, 1098, 1186, 1187, 1216, 1216, 1247, 1250, 1286, 1290, 1302, 1310, 1337, 1340, 1406, 1420, 1455, 1458, 1468, 1480, 1495, 1496, 1511, 1526, 1687, 1689, 3031, 3034, 3041, 3041, 3053, 3058, 3080, 3080, 3091, 3093, 3110, 3111, 3252, 3289], "q = (1/2, 1/2, 1/2)": [54, 77, 90, 95, 100, 111, 114, 120, 128, 129, 149, 163, 213, 220, 239, 247, 482, 502, 560, 564, 642, 642, 703, 705, 817, 821, 830, 855, 905, 906, 908, 915, 937, 938, 1013, 1018, 1075, 1078, 1090, 1102, 1184, 1189, 1212, 1219, 1244, 1251, 1286, 1290, 1305, 1310, 1334, 1343, 1406, 1419, 1450, 1462, 1468, 1478, 1493, 1498, 1514, 1524, 1685, 1688, 3031, 3034, 3041, 3042, 3053, 3058, 3080, 3080, 3091, 3093, 3110, 3111, 3252, 3284], "q = (1/2, 0, 1/2)": [54, 79, 92, 94, 98, 119, 121, 125, 125, 143, 155, 162, 213, 219, 232, 250, 480, 505, 561, 564, 640, 644, 701, 702, 816, 821, 828, 857, 904, 904, 913, 919, 935, 938, 1014, 1016, 1078, 1081, 1096, 1098, 1181, 1186, 1214, 1215, 1246, 1252, 1285, 1291, 1302, 1308, 1336, 1341, 1406, 1415, 1451, 1463, 1473, 1476, 1489, 1501, 1511, 1517, 1684, 1704, 3031, 3035, 3041, 3042, 3054, 3057, 3079, 3080, 3091, 3093, 3109, 3113, 3252, 3283], "q = (0, 0, 1/2)": [56, 60, 64, 72, 78, 89, 123, 129, 144, 149, 159, 168, 217, 221, 232, 248, 481, 506, 548, 555, 641, 645, 699, 708, 812, 816, 836, 860, 905, 906, 912, 920, 939, 939, 1010, 1016, 1078, 1082, 1093, 1098, 1183, 1189, 1211, 1216, 1250, 1251, 1288, 1293, 1304, 1305, 1338, 1340, 1407, 1415, 1445, 1452, 1471, 1481, 1495, 1499, 1513, 1517, 1672, 1693, 3031, 3034, 3040, 3040, 3054, 3057, 3079, 3080, 3091, 3094, 3110, 3113, 3251, 3298], "q = (0, 1/2, 1/2)": [58, 68, 77, 85, 90, 93, 119, 121, 146, 155, 161, 164, 216, 224, 236, 245, 481, 502, 548, 555, 642, 646, 698, 703, 814, 817, 838, 850, 903, 904, 913, 914, 938, 939, 1010, 1016, 1075, 1083, 1094, 1099, 1185, 1190, 1209, 1216, 1248, 1253, 1289, 1292, 1301, 1311, 1340, 1341, 1409, 1417, 1446, 1451, 1473, 1474, 1495, 1497, 1516, 1520, 1676, 1727, 3033, 3034, 3040, 3041, 3052, 3058, 3078, 3080, 3091, 3094, 3110, 3112, 3252, 3283], "q = (1/2, 0, 0)": [74, 79, 84, 96, 97, 108, 119, 124, 133, 141, 154, 166, 208, 219, 234, 250, 483, 502, 562, 562, 641, 643, 700, 703, 817, 820, 827, 853, 904, 905, 915, 918, 935, 939, 1014, 1016, 1078, 1083, 1095, 1098, 1183, 1184, 1213, 1216, 1247, 1250, 1286, 1291, 1302, 1310, 1338, 1339, 1404, 1417, 1457, 1458, 1474, 1476, 1491, 1501, 1513, 1515, 1689, 1697, 3031, 3035, 3041, 3041, 3054, 3057, 3080, 3080, 3091, 3093, 3109, 3113, 3252, 3286]}, "dispersion_cm-1": {"(ζ, 0, 0)": {"ζ = 0": [0, 0, 0, 74, 96, 109, 129, 137, 138, 151, 155, 169, 217, 219, 233, 249, 484, 504, 548, 556, 642, 645, 697, 708, 811, 822, 832, 856, 901, 908, 913, 921, 936, 940, 1012, 1014, 1077, 1082, 1092, 1100, 1182, 1190, 1213, 1214, 1246, 1255, 1290, 1290, 1300, 1309, 1338, 1339, 1409, 1417, 1448, 1449, 1476, 1477, 1495, 1499, 1514, 1515, 1673, 1714, 3032, 3034, 3040, 3041, 3055, 3056, 3078, 3079, 3091, 3094, 3109, 3114, 3251, 3305], "ζ = 1/4*": [42, 54, 76, 82, 95, 116, 123, 131, 142, 145, 152, 161, 213, 218, 233, 250, 480, 507, 554, 560, 640, 645, 700, 705, 813, 822, 829, 855, 903, 906, 913, 920, 935, 940, 1011, 1016, 1079, 1081, 1094, 1099, 1182, 1187, 1213, 1215, 1246, 1253, 1288, 1291, 1301, 1309, 1338, 1339, 1406, 1417, 1451, 1454, 1476, 1478, 1491, 1501, 1514, 1515, 1678, 1708, 3031, 3034, 3040, 3041, 3054, 3057, 3079, 3080, 3091, 3094, 3109, 3113, 3251, 3296], "ζ = 1/2": [74, 79, 84, 96, 97, 108, 119, 124, 133, 141, 154, 166, 208, 219, 234, 250, 483, 502, 562, 562, 641, 643, 700, 703, 817, 820, 827, 853, 904, 905, 915, 918, 935, 939, 1014, 1016, 1078, 1083, 1095, 1098, 1183, 1184, 1213, 1216, 1247, 1250, 1286, 1291, 1302, 1310, 1338, 1339, 1404, 1417, 1457, 1458, 1474, 1476, 1491, 1501, 1513, 1515, 1689, 1697, 3031, 3035, 3041, 3041, 3054, 3057, 3080, 3080, 3091, 3093, 3109, 3113, 3252, 3286]}, "(0, ζ, 0)": {"ζ = 0": [0, 0, 0, 74, 96, 109, 124, 132, 137, 151, 155, 169, 217, 219, 234, 249, 484, 499, 547, 556, 643, 645, 697, 711, 811, 818, 832, 853, 901, 908, 913, 921, 936, 940, 1012, 1014, 1077, 1081, 1092, 1100, 1182, 1190, 1213, 1214, 1246, 1255, 1290, 1292, 1305, 1309, 1338, 1339, 1406, 1417, 1448, 1449, 1476, 1477, 1495, 1499, 1515, 1516, 1673, 1731, 3033, 3034, 3040, 3041, 3055, 3056, 3078, 3079, 3091, 3094, 3109, 3113, 3251, 3281], "ζ = 1/4*": [15, 37, 53, 71, 98, 109, 121, 134, 142, 151, 154, 168, 216, 219, 235, 248, 483, 500, 547, 556, 642, 645, 697, 708, 812, 818, 835, 851, 901, 908, 911, 919, 936, 940, 1011, 1015, 1076, 1083, 1093, 1099, 1183, 1192, 1210, 1216, 1247, 1255, 1290, 1291, 1305, 1308, 1336, 1342, 1408, 1416, 1447, 1449, 1473, 1480, 1492, 1499, 1515, 1519, 1674, 1732, 3033, 3034, 3040, 3041, 3054, 3057, 3078, 3080, 3090, 3094, 3110, 3113, 3251, 3279], "ζ = 1/2": [25, 57, 60, 88, 91, 114, 121, 134, 143, 149, 157, 167, 216, 220, 239, 245, 482, 500, 547, 556, 644, 645, 698, 704, 812, 817, 838, 848, 902, 908, 909, 918, 937, 940, 1011, 1015, 1074, 1084, 1095, 1096, 1183, 1193, 1209, 1217, 1247, 1254, 1290, 1290, 1305, 1308, 1334, 1343, 1410, 1415, 1447, 1449, 1473, 1479, 1491, 1499, 1516, 1521, 1676, 1733, 3033, 3034, 3040, 3041, 3053, 3058, 3078, 3080, 3090, 3094, 3110, 3113, 3251, 3277]}, "(0, 0, ζ)": {"ζ = 0": [0, 0, 0, 74, 96, 109, 128, 137, 142, 152, 155, 169, 219, 219, 234, 249, 484, 503, 547, 556, 641, 645, 697, 710, 811, 819, 832, 861, 901, 908, 913, 921, 936, 940, 1012, 1014, 1077, 1081, 1092, 1100, 1182, 1190, 1213, 1214, 1246, 1255, 1290, 1290, 1301, 1309, 1338, 1339, 1407, 1417, 1448, 1449, 1475, 1477, 1496, 1499, 1515, 1515, 1673, 1693, 3031, 3034, 3040, 3041, 3054, 3056, 3078, 3080, 3091, 3094, 3109, 3113, 3251, 3298], "ζ = 1/4*": [31, 33, 48, 80, 87, 96, 127, 136, 143, 148, 160, 166, 218, 220, 233, 248, 482, 504, 548, 556, 641, 645, 698, 709, 811, 818, 834, 861, 902, 908, 912, 920, 937, 940, 1011, 1015, 1078, 1082, 1092, 1099, 1183, 1189, 1212, 1215, 1248, 1254, 1289, 1292, 1302, 1307, 1338, 1340, 1407, 1416, 1446, 1451, 1472, 1480, 1495, 1499, 1513, 1516, 1673, 1693, 3031, 3034, 3040, 3041, 3054, 3057, 3078, 3080, 3091, 3094, 3110, 3113, 3251, 3298], "ζ = 1/2": [56, 60, 64, 72, 78, 89, 123, 129, 144, 149, 159, 168, 217, 221, 232, 248, 481, 506, 548, 555, 641, 645, 699, 708, 812, 816, 836, 860, 905, 906, 912, 920, 939, 939, 1010, 1016, 1078, 1082, 1093, 1098, 1183, 1189, 1211, 1216, 1250, 1251, 1288, 1293, 1304, 1305, 1338, 1340, 1407, 1415, 1445, 1452, 1471, 1481, 1495, 1499, 1513, 1517, 1672, 1693, 3031, 3034, 3040, 3040, 3054, 3057, 3079, 3080, 3091, 3094, 3110, 3113, 3251, 3298]}}, "density_of_states": {"bin_width_cm-1": 200, "percent_of_modes": [15, 5, 5, 5, 13, 10, 13, 13, 3, 0, 0, 0, 0, 0, 0, 15, 3]}, "mean_frequency_cm-1": 1267, "mean_frequency_by_element_cm-1": {"C": 851, "H": 1695, "O": 473, "N": 731}, "debye_temperature_of_the_mean_frequency_K": 2431, "widest_gap_cm-1": 1293, "branch_groups": [{"branches": 12, "range_cm-1": [0, 169], "kinetic_energy_percent": {"C": 49, "O": 23, "N": 15, "H": 13}}, {"branches": 4, "range_cm-1": [207, 250], "kinetic_energy_percent": {"H": 40, "C": 33, "N": 18}}, {"branches": 1, "range_cm-1": [480, 484], "kinetic_energy_percent": {"O": 46, "C": 28, "N": 14, "H": 12}}, {"branches": 1, "range_cm-1": [499, 509], "kinetic_energy_percent": {"O": 47, "C": 29, "N": 13, "H": 11}}, {"branches": 2, "range_cm-1": [547, 564], "kinetic_energy_percent": {"H": 44, "C": 43}}, {"branches": 2, "range_cm-1": [637, 646], "kinetic_energy_percent": {"C": 60, "H": 20, "O": 19}}, {"branches": 2, "range_cm-1": [697, 713], "kinetic_energy_percent": {"C": 42, "H": 25, "O": 19, "N": 15}}, {"branches": 3, "range_cm-1": [811, 838], "kinetic_energy_percent": {"H": 61, "C": 26, "N": 11}}, {"branches": 1, "range_cm-1": [848, 874], "kinetic_energy_percent": {"H": 80}}, {"branches": 4, "range_cm-1": [901, 921], "kinetic_energy_percent": {"C": 45, "H": 44}}, {"branches": 2, "range_cm-1": [935, 941], "kinetic_energy_percent": {"C": 52, "H": 41}}, {"branches": 2, "range_cm-1": [1009, 1021], "kinetic_energy_percent": {"C": 47, "H": 43}}, {"branches": 4, "range_cm-1": [1073, 1102], "kinetic_energy_percent": {"H": 44, "C": 43, "N": 12}}, {"branches": 2, "range_cm-1": [1181, 1193], "kinetic_energy_percent": {"H": 78, "C": 19}}, {"branches": 2, "range_cm-1": [1209, 1219], "kinetic_energy_percent": {"H": 71, "C": 27}}, {"branches": 2, "range_cm-1": [1244, 1255], "kinetic_energy_percent": {"H": 81, "C": 17}}, {"branches": 2, "range_cm-1": [1285, 1293], "kinetic_energy_percent": {"H": 67, "C": 29}}, {"branches": 2, "range_cm-1": [1300, 1311], "kinetic_energy_percent": {"H": 51, "C": 43}}, {"branches": 2, "range_cm-1": [1334, 1343], "kinetic_energy_percent": {"H": 80, "C": 19}}, {"branches": 2, "range_cm-1": [1404, 1421], "kinetic_energy_percent": {"H": 48, "C": 42}}, {"branches": 4, "range_cm-1": [1445, 1482], "kinetic_energy_percent": {"H": 74, "C": 12}}, {"branches": 2, "range_cm-1": [1489, 1502], "kinetic_energy_percent": {"H": 84}}, {"branches": 2, "range_cm-1": [1511, 1526], "kinetic_energy_percent": {"H": 89}}, {"branches": 2, "range_cm-1": [1672, 1738], "kinetic_energy_percent": {"C": 61, "O": 20, "H": 11}}, {"branches": 4, "range_cm-1": [3031, 3042], "kinetic_energy_percent": {"H": 95}}, {"branches": 2, "range_cm-1": [3052, 3058], "kinetic_energy_percent": {"H": 94}}, {"branches": 2, "range_cm-1": [3078, 3080], "kinetic_energy_percent": {"H": 90}}, {"branches": 2, "range_cm-1": [3090, 3094], "kinetic_energy_percent": {"H": 91}}, {"branches": 2, "range_cm-1": [3109, 3114], "kinetic_energy_percent": {"H": 90}}, {"branches": 1, "range_cm-1": [3251, 3253], "kinetic_energy_percent": {"H": 92}}, {"branches": 1, "range_cm-1": [3277, 3315], "kinetic_energy_percent": {"H": 92}}], "zero_point_energy_meV_per_atom": 235.7, "vibrational_free_energy_meV_per_atom": {"50 K": 236, "100 K": 234, "200 K": 230, "298 K": 222, "600 K": 182, "1000 K": 96}, "vibrational_entropy_J_per_K_mol_atoms": {"50 K": 1.1, "100 K": 3.0, "200 K": 6.2, "298 K": 8.9, "600 K": 16.4, "1000 K": 24.8}, "isochoric_heat_capacity_J_per_K_mol_atoms": {"50 K": 1.9, "100 K": 3.7, "200 K": 5.7, "298 K": 7.9, "600 K": 14.1, "1000 K": 18.5}, "isochoric_specific_heat_at_298_K_J_per_g_K": 1.2, "mean_on_site_force_constant_N_per_m": {"C": 825, "H": 230, "O": 427, "N": 795}, "rms_displacement_along_one_axis_at_298_K_Å": null, "rms_displacement_along_one_axis_at_0_K_Å": null, "rms_displacement_by_axis_at_298_K_Å": null}, "structure": {"cell": {"a": 4.809, "b": 6.303, "c": 7.271, "alpha": 84.56, "beta": 74.54, "gamma": 71.43}, "sites": [["C", "2i", 0.1359, 0.1268, 0.3003], ["C", "2i", 0.1149, 0.4866, 0.695], ["C", "2i", 0.1994, 0.4842, 0.1775], ["C", "2i", 0.3293, 0.2327, 0.1379], ["H", "2i", 0.0887, -0.0155, 0.2544], ["H", "2i", 0.187, 0.5892, 0.0499], ["H", "2i", 0.245, 0.0723, 0.4179], ["H", "2i", 0.3045, 0.1986, -0.0003], ["H", "2i", 0.3261, 0.5441, 0.2547], ["H", "2i", 0.3304, 0.7053, 0.5379], ["H", "2i", 0.4316, 0.8352, 0.8635], ["O", "2i", 0.3139, 0.3052, 0.6493], ["N", "2i", 0.1426, 0.6893, 0.6387]], "relaxed_in": "r²SCAN+rVV10", "starting_structure": "a measured one from the Crystallography Open Database"}, "ground_state": {"method": "r²SCAN+rVV10", "program": "dft", "energy_above_hull_meV_per_atom": 101, "magnetic_order": "none"}, "notes_on_the_results": {"notes": ["No mode is imaginary at the wavevectors that were calculated. Between them the interpolation dips to 29i cm⁻¹ in a few modes, which is probably its own error. Calculated directly at q = (1/5, 1/5, 1/5), where it gave 29i, the lowest mode is 26 cm⁻¹.", "The mode of 25 cm⁻¹ at q = (0, 1/2, 0) is within the calculation's noise of zero, and so might be imaginary.", "The zone's boundary is listed only where a wave doubles the cell. The softest mode there has 56% of its kinetic energy on C, 21% on O and 16% on N.", "The displacements are unsettled and may be far off, and the sums at 50 to 200 K are less sure than the rest, since they rest on the longest waves, which the interpolation makes too soft.", "The remaining notes are on the crystal's structure and ground state.", "Its volume ends 7% smaller and its cell's c ends 6% shorter than in the measured structure from which it began. The calculation leaves out thermal and zero-point expansion."]}, "run_times": {"this_property": ["r²SCAN+rVV10 single point, 393 runs: from 5 s (26 atoms, 96 k-points) to 34 s (130 atoms, 12 k-points) on 16 vCPUs, summing to 92 min.", "r²SCAN DFPT permittivity and Born charges with their ground state (26 atoms, 60 k-points, further k-points of its own for the field's response): 16 s on 16 vCPUs (Intel Xeon).", "phonopy, phonon spectrum and thermal properties from given force constants (26 atoms): 71 s on 4 vCPUs (Intel Xeon).", "phonopy, phonon density of states from given force constants (26 atoms): 24 s on 4 vCPUs (Intel Xeon).", "phonopy, phonon dispersion from given force constants (26 atoms): 3 s on 4 vCPUs (Intel Xeon).", "Together these used 25 vCPU-hours."]}}